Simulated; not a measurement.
{"formula": "RaGa2As2O7", "space_group": "R32", "property": "electric field gradients and quadrupole couplings", "method": {"name": "r²SCAN", "program": "dft", "known_error": "In our tests on 74 crystals, 83 quadrupole couplings of various elements lay typically 10% from the measured ones, and within 25% four times in five, though small ones can be far off."}, "notes": ["The gradients are for atoms at rest. Vzz is the tensor's principal value of largest size. A coupling is the size of eQVzz/h, for the isotope's tabulated quadrupole moment Q (Stone, IAEA, INDC(NDS)-0833, 2021). A site's number counts its element's sites in the structure's order.", "We haven't compared a gradient at Ra with measurement, so the known error doesn't cover it.", "The values leave out spin–orbit coupling.", "The remaining notes are on the crystal's structure and ground state.", "Nearly all the compounds of Ra from which the hull is built are copies of like elements' compounds, so a missing competing phase is likelier than usual.", "The gap in r²SCAN is typically 20 to 30% too narrow, by our tests."], "values": {"sites": {"Ra": {"Vzz_1e21_V_per_m2": -0.72, "asymmetry": 0.0}, "Ga": {"Vzz_1e21_V_per_m2": -4.22, "asymmetry": 0.0, "isotope": "69Ga", "quadrupole_coupling_size_MHz": 17.5, "highest_NQR_line_MHz": 8.73}, "As": {"Vzz_1e21_V_per_m2": -25.7, "asymmetry": 0.0, "Vzz_axis": "along c", "isotope": "75As", "quadrupole_coupling_size_MHz": 194, "highest_NQR_line_MHz": 96.8}, "O1": {"Vzz_1e21_V_per_m2": 11.6, "asymmetry": 0.0, "isotope": "17O", "quadrupole_coupling_size_MHz": 7.2, "highest_NQR_line_MHz": 2.16}, "O2": {"Vzz_1e21_V_per_m2": 8.79, "asymmetry": 0.65, "isotope": "17O", "quadrupole_coupling_size_MHz": 5.44, "highest_NQR_line_MHz": 1.53}}}, "structure": {"cell": {"a": 5.404, "c": 25.372}, "sites": [["Ra", "3a", 0, 0, 0], ["Ga", "6c", 0, 0, 0.4306], ["As", "6c", 0, 0, 0.2299], ["O", "3b", 0, 0, 0.5], ["O", "18f", 0.0181, 0.4375, 0.9329]], "relaxed_in": "r²SCAN", "starting_structure": "a guess, made by putting other elements into another crystal's structure, with its cell estimated from like compounds, by learned potentials and a fit to DFT's volumes"}, "ground_state": {"method": "r²SCAN", "program": "dft", "energy_above_hull_meV_per_atom": 0, "magnetic_order": "none"}, "notes_on_the_results": {"notes": ["By Löwdin's projections, As's p orbital along the axis of Vzz holds 1.00 electrons, and the two across it 0.58 each on average. These counts move charge from anions to cations, so they compare only between sites with like neighbours, and to about 0.03 electron. In our tests such counts followed large changes of a gradient, but not always those of about 10%."]}, "run_times": {"this_property": ["r²SCAN single point with electric field gradients (12 atoms, 196 k-points): 27 s on 4 vCPUs (Intel Xeon).", "r²SCAN single point (12 atoms, 196 k-points): 24 s on 4 vCPUs (Intel Xeon).", "Together these used 3.4 vCPU-minutes."]}}